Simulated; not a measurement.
{"property": "formation energy and charge levels of a defect in a 2D semiconductor or insulator", "host": "monolayer MoSe₂ (2H)", "formula": "MoSe2", "defect": "Hf on a site of Mo beside a vacancy on a site of Se", "symbol": "Hf_Mo–v_Se", "series": ["Atoms on a site of Mo, beside a vacancy on a site of Se, in monolayer MoSe₂, with what is put in changing", "Monolayers with Hf on the site of a cation beside a vacancy on the site of an anion, with the host changing"], "method": "Plane-wave PAW DFT in our DFT code, on a free-standing monolayer that repeats only in its plane, with no symmetry and no vibrations. r²SCAN+rVV10 made 70 rough relaxations in a cell of 48 sites at one k-point, from different sites, remade bonds, random moves and net spins, and from the lowest neutral shapes among 120 relaxations in the learned potential PET-MAD and in another. r²SCAN+rVV10 relaxed the lowest few at each charge in the main cell of 108 sites at Γ, and HSE06, which has no dispersion here, relaxed the lowest few of those, and each charge's shape at the next. r²SCAN+rVV10 also tried HSE06's lowest. rev-vdW-DF2 relaxed only r²SCAN+rVV10's lowest, or failing that HSE06's. Each of these three functionals has its own lattice, which is held. Forces were brought under 0.025 eV/Å. The charges from −2 to +2 were tried. The screened hybrid is a single point on HSE06's structure. It is r²SCAN with a share of exact exchange that follows the sheet's calculated screening, from 6% at short range to 100% at long range. Spin–orbit coupling is only in the values that name it, which are single points with any moment along the normal. Each listed charge's lowest state in the main cell was tested by our DFT code's search for lower electronic states. A charged cell is corrected to a lone defect by our own form of the dielectric-slab correction (after Komsa and others, Phys. Rev. X 4, 031044), with r²SCAN+rVV10's static polarisabilities and the far atoms' potentials.", "lab_check_and_known_error": "This kind missed its lab check for levels, sites and ionisation energies, and passed it for the type of doping. The levels were measured by tunnelling in Mo and W dichalcogenides on substrates, while these sheets are free, and are themselves uncertain by 0.1 to 0.35 eV. With spin–orbit shifts added, HSE06's one-electron levels missed 21 measured depths by 0.30 eV on average (14% of the gap, against a mark of 10%), mostly by being shallower, and ordered 87% of clearly different pairs rightly. Its charge transition levels missed 12 by 0.29 eV (15%), the screened hybrid's by 0.27 (14%), and both ordered only 55% rightly. HSE06 had the measured type of doping in 24 of 26 cases, and the site, shape or spin in 10 of 14, some of them measured on thicker crystals, and two hosts' ionisation energies missed by 3% on average. Before doubtful measurements were set aside those were 25 of 29, 10 of 15 and, for three hosts, 6%. No formation energy was checked against a measurement. In r²SCAN+rVV10, and mostly in Mo and W dichalcogenides, a cell about twice as large moved formation energies and levels by 0.02 eV on average (under 1% of the mean energy or gap), though a shallow carrier's can move by 0.2. In that functional VASP repeated 49 formation energies to 0.02 eV on average (0.7% of their mean size), and 99 levels to under 0.01 eV (0.3% of the gap). In 59 cases from across this kind, a search with three times the starts found an HSE06 state that was over 0.1 eV lower (4% of a typical gap) at 10 of 195 charges, by up to 0.85 eV, though at none in a Mo or W dichalcogenide.", "definitions": "A defect counts as named while its guests stay near their sites and no other atom leaves its own by most of a bond. Other defects of the same atoms, such as swaps, weren't searched in full. Charge transition levels are thermodynamic, between the lowest shapes and spins found at each charge, and include the weakly screened energy of charging a sheet in vacuum. Of the band gaps, only the screened hybrid's and G₀W₀'s have that energy too, so a level just beyond another method's edge (a negative depth) can be inside a free sheet's gap. The screened hybrid's depths can be a few tenths of an eV too large, as its gap is mostly wider than G₀W₀'s and lacks spin–orbit coupling. A substrate or a dielectric would narrow the gap, and make donors and acceptors shallower. A carrier spreads over the cell if its mean weight on the outer half of the atoms is over 60% of that on all. A charge that is only such a carrier isn't counted, and a method that doesn't hold a charge has no value for its levels. A defect that is positive at mid-gap acts as a donor, and one that is negative as an acceptor, while a neutral one may still be a deep trap. There two charges are given where a level lies within 0.1 eV, and a neutral defect's spread carrier counts as given up. The screening length is 2π times the in-plane polarisability. One-electron levels are Kohn–Sham eigenvalues above that method's valence band, aligned by the far atoms with no charge correction. They're among the ten bands on either side of the last filled one, less those that spread over the cell. Without spin or spin–orbit coupling each holds two electrons. HSE06's solid reservoirs have r²SCAN+rVV10's cells, which are scaled to its own minimum unless they hold layers, chains or molecules. In a limit that is rich in one of the host's elements, the monolayer sets the other's, and no further compound is considered. A method in which the monolayer is unstable against its elements has no such limits. Heights count from the bent sheet, and nearest atoms are in Å from the defect's middle, with z along the normal. Moments are Hirshfeld's. A small v is a vacancy.", "notes": ["Hf_Mo–v_Se(+1) has another spin within 0.05 eV in HSE06, so its spin is undecided.", "Hf_Mo–v_Se(+1) has opposed moments in HSE06, which favours them, so it may be a broken-symmetry stand-in for the true spin state. Its largest moment is 0.9 μB there, and 0.7 in r²SCAN+rVV10.", "Hf_Mo–v_Se(0) has another spin within 0.05 eV in HSE06, so its spin is undecided.", "In HSE06 the level to the charge +2 lies well inside the valence band, and isn't listed."], "host_values": {"lattice_constants_Å": {"HSE06": [3.281], "r²SCAN+rVV10": [3.304], "rev-vdW-DF2": [3.304]}, "bonds_in_HSE06_Å": {"Mo–Se": [2.51]}, "band_gap_eV": {"HSE06": 1.98, "screened hybrid": 2.44, "r²SCAN+rVV10": 1.57, "rev-vdW-DF2": 1.49, "r²SCAN+rVV10 with spin–orbit coupling": 1.46, "G₀W₀ from r²SCAN, on HSE06's structure": 2.18}, "valence_band_from_the_vacuum_eV": {"HSE06": -5.72, "screened hybrid": -5.99, "r²SCAN+rVV10": -5.58, "rev-vdW-DF2": -5.53, "r²SCAN+rVV10 with spin–orbit coupling": -5.48}, "static_screening_length_in_r²SCAN+rVV10_Å": 49.5, "carriers_trapped_by_the_perfect_sheet": {"about": "In the same cells and methods, the sheet with no defect was searched for a pair of holes or of electrons that traps itself, from joined atoms and broken bonds, and in HSE06 for a single carrier, from a few distortions. A positive depth means that they are lower trapped than in the band, and a negative one that the state is metastable. No barrier to trapping was calculated, and none of this was checked against a measurement.", "states": [{"carriers": "an electron", "structure_in_HSE06": "No bond is made or broken. The largest moment is 0.53 μB, on Mo.", "transition": "(0/-1)", "below_the_conduction_band_eV": {"HSE06": -0.29, "screened hybrid": -0.07}}]}, "formation_energy_eV_per_formula_unit": {"HSE06": -2.31, "r²SCAN+rVV10": -2.05, "rev-vdW-DF2": -1.85}}, "formation_energy_when_neutral_eV": {"from hcp Hf, bcc Mo and solid Se (P3_121)": {"HSE06": 2.13, "r²SCAN+rVV10": 2.04, "rev-vdW-DF2": 2.15}, "on the two limits": "They are lower bounds, since a guest's own compounds with the host's elements may form first, which can raise them by several eV.", "Mo-rich, with Hf from hcp Hf": {"HSE06": 0.97, "r²SCAN+rVV10": 1.02, "rev-vdW-DF2": 1.22}, "Se-rich, with Hf from hcp Hf": {"HSE06": -0.18, "r²SCAN+rVV10": 0.0, "rev-vdW-DF2": 0.3}}, "energy_to_part_it_into_its_two_neutral_defects_eV": {"HSE06": 0.3, "r²SCAN+rVV10": 0.23, "rev-vdW-DF2": 0.19}, "charge_with_the_Fermi_level_at_mid_gap": {"HSE06": "-1", "screened hybrid": "-1", "r²SCAN+rVV10": "-1", "rev-vdW-DF2": "-1"}, "charges_stable_within_the_gap": {"HSE06": [0, -1, -2], "screened hybrid": [1, 0, -1, -2]}, "charge_transition_levels": [{"transition": "(+1/0)", "from_the_vacuum_eV": {"HSE06": -5.8, "screened hybrid": -5.81, "r²SCAN+rVV10": -5.78, "rev-vdW-DF2": -5.75, "r²SCAN+rVV10 with spin–orbit coupling": -5.75}, "above_the_valence_band_eV": {"HSE06": -0.07, "screened hybrid": 0.18, "r²SCAN+rVV10": -0.2, "rev-vdW-DF2": -0.21, "r²SCAN+rVV10 with spin–orbit coupling": -0.27}, "below_the_conduction_band_eV": {"HSE06": 2.05, "screened hybrid": 2.26, "r²SCAN+rVV10": 1.77, "rev-vdW-DF2": 1.71, "r²SCAN+rVV10 with spin–orbit coupling": 1.73}}, {"transition": "(0/-1)", "from_the_vacuum_eV": {"HSE06": -4.97, "screened hybrid": -4.98, "r²SCAN+rVV10": -4.98, "rev-vdW-DF2": -5.03, "r²SCAN+rVV10 with spin–orbit coupling": -4.96}, "above_the_valence_band_eV": {"HSE06": 0.75, "screened hybrid": 1.01, "r²SCAN+rVV10": 0.6, "rev-vdW-DF2": 0.5, "r²SCAN+rVV10 with spin–orbit coupling": 0.52}, "below_the_conduction_band_eV": {"HSE06": 1.23, "screened hybrid": 1.43, "r²SCAN+rVV10": 0.97, "rev-vdW-DF2": 0.99, "r²SCAN+rVV10 with spin–orbit coupling": 0.95}}, {"transition": "(-1/-2)", "from_the_vacuum_eV": {"HSE06": -4.14, "screened hybrid": -4.18, "r²SCAN+rVV10": -4.17, "rev-vdW-DF2": -4.24, "r²SCAN+rVV10 with spin–orbit coupling": -4.16}, "above_the_valence_band_eV": {"HSE06": 1.58, "screened hybrid": 1.81, "r²SCAN+rVV10": 1.41, "rev-vdW-DF2": 1.29, "r²SCAN+rVV10 with spin–orbit coupling": 1.32}, "below_the_conduction_band_eV": {"HSE06": 0.4, "screened hybrid": 0.63, "r²SCAN+rVV10": 0.16, "rev-vdW-DF2": 0.2, "r²SCAN+rVV10 with spin–orbit coupling": 0.15}}], "agreement_of_the_methods": "HSE06, r²SCAN+rVV10 and rev-vdW-DF2 agree on the sign of the formation energy from the elements, and span 0.11 eV, or 5% of the largest. HSE06, screened hybrid, r²SCAN+rVV10 and rev-vdW-DF2 agree on its charge at mid-gap. From the vacuum, the 4 functionals' (+1/0) levels span 0.06 eV, or 3% of HSE06's gap. From the vacuum, the 4 functionals' (0/-1) levels span 0.06 eV, or 3% of HSE06's gap. From the vacuum, the 4 functionals' (-1/-2) levels span 0.10 eV, or 5% of HSE06's gap.", "states": [{"charge": 1, "method": "HSE06", "net_spin_μB": 1, "structure": "One Hf lies 0.07 Å along the normal and 0.05 Å sideways from a site of Mo, with 5 Se at 2.58 (×2), 2.60 (×2) and 2.64 Å and 6 Mo at 3.26, 3.30, 3.37, 3.40 (×2) and 3.42 Å. A site of Se is empty, and around it Mo–Mo is 3.32 Å, against 3.28 Å in the perfect sheet. The two sites are 2.51 Å apart.", "largest_moments_μB": ["Mo 0.92", "Mo -0.42", "Mo -0.36", "Mo 0.28", "Mo 0.24", "Hf 0.14", "Se 0.09"], "Bader_charges_e": ["Hf +1.84"], "one_electron_levels_in_the_gap_eV": {"HSE06": ["0.61: up, empty, 61% on Mo, 29% on Se, 10% on Hf", "1.14: up, empty, 69% on Mo, 27% on Se", "1.64: up, empty, 59% on Mo, 35% on Se, 6% on Hf", "0.58: down, empty, 64% on Mo, 28% on Se, 9% on Hf", "0.79: down, empty, 58% on Mo, 29% on Se, 13% on Hf", "1.73: down, empty, 75% on Mo, 24% on Se", "1.87: down, empty, 64% on Mo, 34% on Se"], "r²SCAN+rVV10 with spin–orbit coupling": ["0.13: empty", "0.18: empty", "0.32: empty", "0.78: empty", "1.18: empty", "1.31: empty", "1.45: empty"]}, "charge_correction_eV": 0.7, "nearest_atoms": ["Hf 0.02 -0.93 -0.13", "Se -1.72 -1.90 1.60", "Se 1.67 -1.91 1.63", "Se 1.71 -1.99 -1.76", "Se -0.02 1.05 -1.78", "Se -1.75 -1.98 -1.73", "Mo 1.64 1.94 -0.13", "Mo -1.68 2.01 -0.17", "Se -3.21 0.94 1.55", "Se 3.19 0.96 1.58", "Se -1.63 3.74 1.60", "Se 1.59 3.74 1.59", "Mo 3.28 -0.92 -0.06", "Mo -3.38 -0.97 -0.07", "Mo 1.70 -3.85 -0.02", "Mo -1.74 -3.86 -0.02"], "next_states_found": [{"higher_by_eV": {"HSE06": 0.01}, "net_spin_μB": 3, "structure": "One Hf lies 0.10 Å along the normal and 0.09 Å sideways from a site of Mo, with 5 Se at 2.57 (×2), 2.60 (×2) and 2.62 Å and 6 Mo at 3.23 (×2), 3.35 (×2) and 3.49 (×2) Å. A site of Se is empty, and around it Mo–Mo is 3.32 Å, against 3.28 Å in the perfect sheet. The two sites are 2.51 Å apart."}, {"higher_by_eV": {"HSE06": 0.11}, "net_spin_μB": 1, "structure": "One Hf lies 0.11 Å along the normal and 0.15 Å sideways from a site of Mo, with 5 Se at 2.56 (×2) and 2.59 (×3) Å and 6 Mo at 3.19 (×2), 3.34 (×2) and 3.55 (×2) Å. A site of Se is empty, and around it Mo–Mo is 3.35 Å, against 3.28 Å in the perfect sheet. The two sites are 2.51 Å apart."}]}, {"charge": 0, "method": "HSE06", "net_spin_μB": 2, "structure": "One Hf lies 0.06 Å along the normal and 0.06 Å sideways from a site of Mo, with 5 Se at 2.57, 2.60 (×2) and 2.62 (×2) Å and 6 Mo at 3.28 (×2), 3.30 (×2) and 3.41 (×2) Å. A site of Se is empty, and around it Mo–Mo is 3.30 Å, against 3.28 Å in the perfect sheet. The two sites are 2.52 Å apart.", "largest_moments_μB": ["Mo 0.42", "Mo 0.42", "Mo 0.39", "Mo 0.39", "Hf 0.26", "Se 0.08", "Mo -0.07"], "Bader_charges_e": ["Hf +1.82"], "one_electron_levels_in_the_gap_eV": {"HSE06": ["1.34: up, empty, 71% on Mo, 27% on Se", "1.82: up, empty, 70% on Mo, 29% on Se", "0.78: down, empty, 60% on Mo, 30% on Se, 10% on Hf", "0.88: down, empty, 60% on Mo, 27% on Se, 12% on Hf", "1.87: down, empty, 74% on Mo, 24% on Se"], "r²SCAN+rVV10 with spin–orbit coupling": ["0.30: empty", "0.36: empty", "0.90: empty", "1.27: empty", "1.40: empty"]}, "nearest_atoms": ["Hf 0.00 -0.92 -0.12", "Se 1.68 -1.92 1.62", "Se -1.69 -1.92 1.62", "Se 0.00 1.02 -1.80", "Se -1.72 -2.00 -1.74", "Se 1.72 -2.00 -1.74", "Mo 1.65 1.91 -0.14", "Mo -1.65 1.92 -0.14", "Se 3.20 0.94 1.58", "Se -3.20 0.94 1.58", "Se 1.61 3.71 1.58", "Se -1.61 3.71 1.58", "Mo -3.30 -0.94 -0.07", "Mo 3.30 -0.94 -0.06", "Mo 1.73 -3.86 -0.02", "Mo -1.73 -3.86 -0.02"], "next_states_found": [{"higher_by_eV": {"HSE06": 0.01}, "net_spin_μB": 0, "structure": "One Hf lies 0.06 Å along the normal and 0.06 Å sideways from a site of Mo, with 5 Se at 2.57, 2.60 (×2) and 2.62 (×2) Å and 6 Mo at 3.28 (×2), 3.30 (×2) and 3.41 (×2) Å. A site of Se is empty, and around it Mo–Mo is 3.30 Å, against 3.28 Å in the perfect sheet. The two sites are 2.52 Å apart. Its moments are opposed (a broken-symmetry state), so this isn't a true gap between multiplets."}, {"higher_by_eV": {"HSE06": 0.18}, "net_spin_μB": 0, "structure": "One Hf lies 0.13 Å along the normal and 0.21 Å sideways from a site of Mo, with 5 Se at 2.54, 2.56 (×2) and 2.59 (×2) Å and 6 Mo at 3.16 (×2), 3.33 (×2) and 3.59 (×2) Å. A site of Se is empty, and around it Mo–Mo is 3.44 Å, against 3.28 Å in the perfect sheet. The two sites are 2.51 Å apart."}]}, {"charge": -1, "method": "HSE06", "net_spin_μB": 1, "structure": "One Hf lies 0.07 Å along the normal from a site of Mo, with 5 Se at 2.58 (×3) and 2.60 (×2) Å and 6 Mo at 3.30 (×4) and 3.34 (×2) Å. A site of Se is empty, and around it Mo–Mo is 3.28 Å, against 3.28 Å in the perfect sheet. The two sites are 2.52 Å apart.", "largest_moments_μB": ["Mo 0.39", "Mo 0.38", "Hf 0.15", "Se 0.09", "Mo -0.05"], "Bader_charges_e": ["Hf +1.81"], "one_electron_levels_in_the_gap_eV": {"HSE06": ["0.01: up, filled, 62% on Mo, 31% on Se, 7% on Hf", "0.14 (×2): up, filled, 66% on Mo, 28% on Se, 6% on Hf", "1.44: up, empty, 71% on Mo, 27% on Se", "0.06: down, filled, 69% on Mo, 27% on Se", "0.14: down, filled, 62% on Mo, 29% on Se, 8% on Hf", "0.19: down, filled, 66% on Mo, 29% on Se, 6% on Hf", "1.01: down, empty, 60% on Mo, 29% on Se, 11% on Hf", "1.91: down, empty, 77% on Mo, 21% on Se"], "r²SCAN+rVV10 with spin–orbit coupling": ["0.06: filled", "0.09: filled", "0.16 (×2): filled", "0.48: empty", "1.01: empty", "1.33: empty"]}, "charge_correction_eV": 0.72, "nearest_atoms": ["Hf 0.00 -0.96 -0.13", "Se 1.68 -1.87 1.63", "Se -1.68 -1.87 1.63", "Se -1.72 -1.95 -1.78", "Se 1.72 -1.95 -1.78", "Se 0.00 1.04 -1.78", "Mo -1.64 1.96 -0.14", "Mo 1.64 1.96 -0.14", "Se -3.19 0.97 1.57", "Se 3.19 0.97 1.57", "Se -1.60 3.75 1.59", "Se 1.60 3.75 1.59", "Mo 1.67 -3.80 -0.03", "Mo -1.67 -3.80 -0.03", "Mo 3.30 -0.91 -0.07", "Mo -3.30 -0.91 -0.07"], "next_states_found": [{"higher_by_eV": {"HSE06": 0.32}, "net_spin_μB": 3, "structure": "One Hf lies 0.05 Å along the normal and 0.08 Å sideways from a site of Mo, with 5 Se at 2.55, 2.58, 2.60 and 2.62 (×2) Å and 6 Mo at 3.23, 3.26, 3.33 (×2), 3.43 and 3.49 Å. A site of Se is empty, and around it Mo–Mo is 3.48 Å, against 3.28 Å in the perfect sheet. The two sites are 2.52 Å apart."}]}, {"charge": -2, "method": "HSE06", "net_spin_μB": 0, "structure": "One Hf lies 0.05 Å along the normal and 0.10 Å sideways from a site of Mo, with 5 Se at 2.60 (×3) and 2.62 (×2) Å and 6 Mo at 3.18 (×2), 3.30 (×2) and 3.40 (×2) Å. A site of Se is empty, and around it Mo–Mo is 3.11 Å, against 3.28 Å in the perfect sheet. The two sites are 2.52 Å apart.", "Bader_charges_e": ["Hf +1.79"], "one_electron_levels_in_the_gap_eV": {"HSE06": ["0.13: filled, 70% on Mo, 27% on Se", "0.24: filled, 57% on Mo, 31% on Se, 12% on Hf", "0.28 (×2): filled, 62% on Mo, 30% on Se, 8% on Hf"], "r²SCAN+rVV10 with spin–orbit coupling": ["0.06 (×2): filled", "0.17 (×2): filled", "0.23 (×2): filled", "0.30 (×2): filled"]}, "charge_correction_eV": 2.92, "nearest_atoms": ["Hf 0.00 -0.90 -0.12", "Se 1.66 -1.92 1.63", "Se -1.66 -1.92 1.63", "Mo 1.55 1.87 -0.17", "Mo -1.55 1.87 -0.17", "Se 1.70 -2.00 -1.76", "Se -1.70 -2.00 -1.76", "Se 0.00 0.99 -1.93", "Se 3.14 0.92 1.55", "Se -3.14 0.92 1.55", "Se -1.57 3.67 1.56", "Se 1.57 3.67 1.56", "Mo 3.29 -0.98 -0.07", "Mo -3.29 -0.98 -0.07", "Mo 1.66 -3.86 -0.03", "Mo -1.66 -3.86 -0.03"]}], "run_times": ["r²SCAN+rVV10 single point in our DFT code (48 atoms): 16 s on 4 vCPUs (AMD EPYC).", "r²SCAN+rVV10 rough relaxations of the search, up to eight in turn, in our DFT code, 18 runs (47 atoms): 53 to 2,513 s each on 4 vCPUs (AMD EPYC, Intel Xeon).", "relaxations with a learned potential, and not DFT (47 atoms): 9 s on one shared H100.", "relaxations with the learned potential PET-MAD, and not DFT (47 atoms): 77 s on 16 vCPUs (Intel Xeon).", "r²SCAN+rVV10 single point in our DFT code, 7 runs (107 to 108 atoms): 37 to 209 s each on 16 vCPUs (AMD EPYC, Intel Xeon).", "r²SCAN+rVV10 relaxation in our DFT code, 14 runs (107 atoms): 92 to 744 s each on 16 vCPUs (AMD EPYC, Intel Xeon).", "HSE06 single point in our DFT code (108 atoms): 18 s on one H200.", "HSE06 relaxation in our DFT code, 15 runs (107 atoms): 13 to 30 s each on one H100.", "HSE06 search for a lower electronic state in our DFT code, 6 runs (107 atoms): 54 to 130 s each on one H100.", "r²SCAN+rVV10 search for a lower electronic state in our DFT code, 6 runs (107 atoms): 387 to 1,087 s each on 16 vCPUs (AMD EPYC, Intel Xeon).", "screened hybrid single point in our DFT code (108 atoms): 23 s on one H200.", "screened hybrid single point with a search for a lower electronic state in our DFT code, 5 runs (107 atoms): 43 to 123 s each on one H100.", "rev-vdW-DF2 single point in our DFT code (108 atoms): 30 s on 16 vCPUs (AMD EPYC).", "rev-vdW-DF2 relaxation with a search for a lower electronic state in our DFT code, 5 runs (107 atoms): 98 to 661 s each on 16 vCPUs (AMD EPYC, Intel Xeon).", "r²SCAN+rVV10 spin–orbit single point in our DFT code (108 atoms): 14 s on one H200.", "r²SCAN+rVV10 spin–orbit single point with a search for a lower electronic state in our DFT code, 5 runs (107 atoms): 20 to 125 s each on one H100."]}